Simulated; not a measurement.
{"formula": "LiCuRu2O6", "space_group": "Cm", "property": "relaxed structure and formation energy", "method": {"name": "r²SCAN", "program": "dft", "known_error": "On oxides and halides in our tests, it missed measured formation enthalpies by 0.07 eV per atom and volumes by 1% on average. Its competing phases and elements may have used any of our builds. Put on one zero, their energies agreed within 0.13 meV per atom in nine of ten, but about one magnetic run in fifty ended in another state."}, "notes": ["A learned potential took the relaxation's first steps, and DFT finished it. No distortion of lower symmetry was looked for, except any that an order of spins or orbitals brings, so the crystal may be unstable against one.", "The hull is built from a list of measured and predicted phases of these elements, in the same method. Most of those were relaxed by a learned potential and then loosely by DFT, which in a few left the potential's cell as it was.", "In our tests the cohesive energies of 22 transition metals missed by 0.4 eV per atom on average, and a compound carries its elements' errors in proportion.", "The states at the Fermi level are averaged over about 0.1 eV.", "A label such as Ru1 counts that element's sites, in the structure's order.", "The formation energy is relative to bcc Li, fcc Cu, hcp Ru and O₂ molecules.", "Our list of phases has no other structure of this formula, so none was compared.", "r²SCAN binds monovalent Cu in oxides too weakly against divalent Cu and the metal, by about 0.1 eV for each Cu atom in our test against measurement. So it makes Cu₂O unstable against CuO and Cu, though the real one is stable.", "Without a U, r²SCAN can turn an insulating oxide or halide with moments into a metal.", "The calculation leaves out spin–orbit coupling, which is strong on Ru, and can change or remove the moments, and with them the order and any gap.", "r²SCAN can give a metal moments that are too large, or that the real one lacks, and can choose the wrong order."], "values": {"formation_energy_eV_per_atom": -1.143, "energy_above_hull_meV_per_atom": 110, "cohesive_energy_eV_per_atom": 4.65, "band_gap_eV": 0.0, "states_at_fermi_level_per_eV_per_atom": 0.27, "unenhanced_sommerfeld_coefficient_mJ_per_K2_per_mol_of_atoms": 0.65, "density_g_per_cm3": 4.39, "volume_Å3_per_atom": 13.95, "magnetic_order": "antiferromagnetic", "kind_of_order_is_decided_in_this_method": true, "net_moment_μB_per_formula_unit": 0.0, "dimensions_of_bonding": 3, "is_polar": true, "nearest_neighbours_Å": {"Ru–O": 1.88, "Cu–O": 1.89, "Li–O": 2.02}, "neighbours": {"Li": "5 O (1 at 2.02, 2 at 2.05 and 2 at 2.17 Å) [distorted LiO₅ square pyramid]", "Cu": "4 O (2 at 1.89 and 2 at 1.90 Å) [CuO₄ square, angles 82 to 99°]", "Ru1 and Ru2": "6 O at 1.88 to 2.08 Å [RuO₆ octahedron, uneven bonds, angles 78 to 97°]", "O1": "3 Ru at 2.01 Å", "O2": "2 Ru at 1.94 Å and 1 Li at 2.02 Å", "O3": "2 Ru at 1.97 Å and 2 Li at 2.05 Å", "O4": "3 Ru (2 at 2.06 and 1 at 2.08 Å) and 2 Li at 2.17 Å", "O5 and O6": "1 Ru at 1.88 to 1.89 Å and 2 Cu at 1.89 to 1.90 Å"}, "shortest_distances_of_other_pairs_Å": {"Li–Ru": 2.78, "Li–Li": 2.86, "Cu–Cu": 2.86, "Ru–Ru": 2.86, "Cu–Ru": 3.31}, "lowest_mixture_of_other_formulas": [{"formula": "LiRuO3", "space_group": "Pnna", "share_of_atoms": 0.5, "formation_energy_eV_per_atom": -1.48, "structure_is_from": "our own calculations"}, {"formula": "RuO2", "space_group": "P4_2/mnm", "share_of_atoms": 0.3, "formation_energy_eV_per_atom": -1.193, "structure_is_from": "the Materials Project"}, {"formula": "CuO", "space_group": "C2/c", "share_of_atoms": 0.2, "formation_energy_eV_per_atom": -0.771, "structure_is_from": "the Materials Project"}], "energy_above_that_mixture_meV_per_atom": 110}, "structure": {"cell": {"a": 17.152, "b": 2.865, "c": 5.82, "beta": 102.71}, "sites": [["Li", "2a", 0, 0, 0], ["Cu", "2a", 0.3002, 0, 0.4294], ["Ru", "2a", 0.6229, 0, 0.3622], ["Ru", "2a", 0.9781, 0, 0.5128], ["O", "2a", 0.0978, 0, 0.5772], ["O", "2a", 0.1191, 0, 0.1359], ["O", "2a", 0.4742, 0, 0.7431], ["O", "2a", 0.4984, 0, 0.2793], ["O", "2a", 0.7342, 0, 0.4801], ["O", "2a", 0.8673, 0, 0.3816]], "relaxed_in": "r²SCAN", "before_relaxation": {"source": "a calculated one from the Alexandria database", "space_group": "Cm", "cell": {"a": 17.383, "b": 2.802, "c": 5.914, "beta": 101.18}, "sites": [["Li", "2a", 0, 0, 0], ["Cu", "2a", 0.3058, 0, 0.4158], ["Ru", "2a", 0.6286, 0, 0.3401], ["Ru", "2a", 0.9828, 0, 0.513], ["O", "2a", 0.098, 0, 0.5616], ["O", "2a", 0.1242, 0, 0.1125], ["O", "2a", 0.4725, 0, 0.7447], ["O", "2a", 0.5059, 0, 0.27], ["O", "2a", 0.7389, 0, 0.4693], ["O", "2a", 0.8729, 0, 0.3675]]}}, "notes_on_the_results": {"notes": ["Through its 5 O, Li shares edges with 2 Li and 4 Ru, and corners with 4 Ru. Through its 4 O, Cu shares edges with 2 Cu, and corners with 4 Ru. Through its 6 O, Ru1 shares edges with 2 Li and 4 Ru, and corners with 2 Cu. Through its 6 O, Ru2 shares edges with 2 Li and 4 Ru, and corners with 4 Li and 2 Cu.", "Against the structure on which the magnetic orders were first compared, the lowest one's relaxation shifts atoms by up to 0.09 Å.", "It has no gap, as the valence and conduction bands overlap, by at least 0.50 eV."]}, "run_times": {"relaxation_and_ground_state": ["The learned potential PET-MAD, first guess at the structure, which DFT may not use (10 atoms): 12 s on 4 vCPUs (AMD EPYC).", "r²SCAN single point (10 atoms, 60 k-points, spin-polarised): 17 s on 4 vCPUs (AMD EPYC).", "r²SCAN relaxation, 5 runs: from 20 s (10 atoms, 320 k-points, spin-polarised, 7 steps) to 47 s (20 atoms, 150 k-points, spin-polarised, 8 steps) on 16 vCPUs (AMD EPYC), summing to 2.5 min.", "r²SCAN single point, 6 runs (10 atoms, 160 k-points, light settings): from 6 s to 21 s (spin-polarised) on 4 vCPUs (AMD EPYC), summing to 72 s.", "r²SCAN single point, 21 runs (spin-polarised): from 6 s (20 atoms, 80 k-points, light settings) to 31 s (20 atoms, 400 k-points) on 16 vCPUs (AMD EPYC), summing to 3.8 min.", "r²SCAN single point with band energies, 2 runs (20 atoms, 308 k-points, spin-polarised): 29 s (bands at 72 k-points) and 52 s (bands at 226 k-points) on 16 vCPUs (AMD EPYC).", "Together these used 2.1 vCPU-hours."]}}